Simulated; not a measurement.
{"formula": "Ba2Sr9Ca", "space_group": "P4/mmm", "property": "orbital make-up of the electronic states", "method": {"name": "r²SCAN, with Löwdin's projections of the states", "program": "our DFT code", "known_error": "In our tests on 61 crystals, our DFT code and VASP agreed within 0.05 eV on a centre and 1 point on a share nine times in ten, but another choice of orbitals often changes a share by 10 to 60% of itself, and typically moves a centre by 0.1 eV, or by 0.3 for an early metal's d and 0.7 for a metal's p."}, "notes": ["Our DFT code projects the states on free atoms' orbitals, made orthogonal by Löwdin's method, and our own script averages over energy, so counts and shares are approximate.", "A shell's centre is the mean energy of the middle 80% of its filled states, over all its element's atoms, and its marks are the means around their 10% and 90% points. Its count includes its share of the bonds, so a formally empty shell has one too.", "Energies are from the Fermi level, and states are counted down to −17 eV. A shell may have gaps between its marks, so its centre is a mean and needn't be a level. Weight in a distant band can pull a mark far out, and the centre too.", "Densities of states are of both spins, and are converged to about 5%, except beside narrow peaks and in dips. Those at the Fermi level are averaged over about 0.1 eV, so beside a steep edge they take in its tail.", "The rest of the states lies in shells that aren't named, such as most elements' outer s, or in no orbital, as between the atoms. Most metals' empty p shells aren't projected on, so their neighbours' counts and shares take in part of that weight.", "The empty d shells of Ba, Sr and Ca are projected on for the shares, and not for the counts.", "The d shells of Ba, Sr and Ca are wide enough to take in part of the neighbours' states, so their weight at the Fermi level can be too high.", "These states are calculated without spin–orbit coupling, which would split Ba 5p."], "caution": "The crystal's structure or ground state is in some doubt; see the notes after the results.", "values": {"filled_shells": {"Ba 5p": {"electrons_per_atom": 6.0, "centre_eV": -14.76, "lower_mark_eV": -14.8, "upper_mark_eV": -14.7}}, "states_at_the_fermi_level_per_eV_per_atom": 0.84, "mean_states_per_eV_per_atom_in_ranges_from_the_fermi_level": {"−1.5 to 0 eV": 0.87, "−0.3 to 0 eV": 0.77, "0 to 0.3 eV": 1.59, "0 to 1.5 eV": 1.89}, "shares_at_the_fermi_level_percent": {"Sr 4d": 56, "Ba 5d": 19, "Ca 3d": 3, "the rest": 21}, "states_at_the_fermi_level_per_eV_per_atom_of_its_element": {"Ba 5d": 0.99, "Sr 4d": 0.63, "Ca 3d": 0.3}}, "structure": {"cell": {"a": 6.136, "c": 18.44}, "sites": [["Ba", "2g", 0, 0, 0.3285], ["Sr", "1c", 0.5, 0.5, 0], ["Sr", "2e", 0, 0.5, 0.5], ["Sr", "2h", 0.5, 0.5, 0.3273], ["Sr", "4i", 0, 0.5, 0.156], ["Ca", "1a", 0, 0, 0]], "relaxed_in": "r²SCAN", "starting_structure": "a calculated one from the Alexandria database"}, "ground_state": {"method": "r²SCAN", "program": "our DFT code", "energy_above_hull_meV_per_atom": 23, "magnetic_order": "ferromagnetic"}, "notes_on_the_results": {"notes": ["Within 1.5 eV of the Fermi level the density of states, per eV and atom and averaged over about 0.1 eV, is highest (2.18) at +0.40 eV. Within 1.5 eV of the Fermi level it is lowest (0.66) at the lower end of that range.", "The remaining notes are on the crystal's structure and ground state.", "DFT often gives a metal weak moments that the real one lacks, so this one's may not be real."]}, "run_times": {"this_property": ["Our DFT code, r²SCAN single point with density of states, 8 runs (12 atoms, 484-point k-mesh for the density of states, spin-polarised): from 2.0 min (108 k-points) to 6.8 min (243 k-points) on 16 vCPUs (AMD EPYC), summing to 30 min.", "Of these, the runs added for the analysis of the shells (methods run: r²SCAN) used 3.8 vCPU-hours.", "Of these, the runs added for the analysis of the Fermi level (methods run: r²SCAN) used 4.2 vCPU-hours.", "A calculation may also rest on runs that weren't added for it."]}}